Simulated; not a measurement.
{"formula": "MgNbIrZn", "space_group": "F-43m", "property": "effective masses", "method": {"name": "r²SCAN without spin–orbit coupling or phonons, as the bare bands' conductivity masses, averaged over each edge's carriers at 300 K", "program": "The DFT code and BoltzTraP2 26.3.1"}, "notes": ["The distance to the next band is the least at one k-point, among the states within 0.1 eV of the edge.", "Spin–orbit coupling splits a degenerate valence top, and in our tests on nine cubic crystals made the holes' density-of-states mass 1.8 times lighter.", "The remaining notes are on the crystal's structure and ground state.", "In an intermetallic compound, boride, carbide or silicide of a transition metal, the gap in r²SCAN can be too wide as well as too narrow."], "caution": "Some of these results are doubtful; see the notes after them.", "values": {"electron_mass_mₑ": 0.49, "electron_density_of_states_mass_mₑ": 1.0, "effective_density_of_conduction_states_at_300_K_per_cm3": 2.5e+19, "conduction_bottom_at": "X", "distance_to_the_next_conduction_band_eV": 0.17, "hole_mass_mₑ": 0.76, "hole_density_of_states_mass_mₑ": 3.1, "effective_density_of_valence_states_at_300_K_per_cm3": 1.4e+20, "valence_top_at": "L", "distance_to_the_next_valence_band_eV": 0.0}, "structure": {"cell": {"a": 6.298}, "sites": [["Mg", "4a", 0, 0, 0], ["Nb", "4b", 0.5, 0.5, 0.5], ["Ir", "4c", 0.25, 0.25, 0.25], ["Zn", "4d", 0.75, 0.75, 0.75]], "relaxed_in": "r²SCAN", "starting_structure": "a calculated one from the Open Quantum Materials Database"}, "ground_state": {"method": "r²SCAN", "program": "dft", "energy_above_hull_meV_per_atom": 50, "magnetic_order": "none"}, "notes_on_the_results": {"notes": ["Two bands meet at the valence top, to within 5 meV.", "The gap of these bands, 0.18 eV, is well under HSE06's with spin–orbit coupling, 0.39, so their edges may be other states than the real ones, or have other shapes."], "on_the_method": {"known_error": "These bands' gap is far from HSE06's, which our tests don't cover, and a light band's mass can then be off by a factor of two or more."}}, "run_times": {"this_property": ["r²SCAN single point with band energies, 6 runs (4 atoms, 7×7×7 k-mesh): from 4 s (bands at 35 k-points) to 13 s (bands at 320 k-points) on 4 vCPUs (AMD EPYC), summing to 49 s.", "BoltzTraP2, band interpolation and Boltzmann transport (4 atoms, 4 bands, 389 irreducible k-points): 34 s on 4 vCPUs (AMD EPYC).", "Together these used 5.5 vCPU-minutes."]}}